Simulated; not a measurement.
{"formula": "Sr6ZrO8", "space_group": "Fm-3m", "property": "self-trapping of a carrier as a small polaron", "of": {"carrier": "electron"}, "method": {"name": "r²SCAN supercell at one k-point, searched from several distortions in PBEsol, with the carrier's self-interaction avoided by taking its energy from an orbital of the distorted, neutral cell and its forces from a run with a twentieth of it, and corrected for the cell's size", "program": "VASP 6.6.1, with our DFT code for the permittivities, and pydefect 0.10.1 for the correction", "known_error": "In 34 cases in oxides and halides, of which only three were free holes, it agreed with measurement on whether a carrier traps itself."}, "notes": ["A starting distortion around a single atom was calculated for Sr and Zr, and for no other element.", "The remaining notes are on the crystal's structure and ground state.", "The gap in r²SCAN is typically 20 to 30% too narrow, by our tests."], "caution": "Some of these results are doubtful; see the notes after them.", "values": {"trapping_energy_eV": 0.0}, "structure": {"cell": {"a": 10.145}, "sites": [["Sr", "24d", 0, 0.25, 0.25], ["Zr", "4a", 0, 0, 0], ["O", "8c", 0.25, 0.25, 0.25], ["O", "24e", 0.211, 0, 0]], "relaxed_in": "r²SCAN", "starting_structure": "a calculated one from the Alexandria database"}, "ground_state": {"method": "r²SCAN", "program": "our DFT code", "energy_above_hull_meV_per_atom": 19, "magnetic_order": "none"}, "notes_on_the_results": {"notes": ["The supercell has 60 atoms, and its images lie 10.1 Å apart. In that cell, at one mean-value k-point, away from Γ, VASP relaxed three starting distortions with PBEsol, and then with r²SCAN the two lowest that stayed localised and the likeliest that didn't. In r²SCAN, at that k-point, the undistorted cell's lowest empty orbital is 60% on Sr, 24% on Zr and 15% on O, counting only what lies within spheres about the atoms, which would miss much of it if it is s-like.", "No self-trapped electron was found. Held on a single Zr (one with 6 O neighbours), it costs 0.07 eV more than a free electron at the conduction-band bottom, and is on the verge of spreading out. So the trapping energy is given as 0, though that cost is within this method's error. A large polaron, wider than the cell, isn't ruled out."]}, "run_times": {"this_property": ["Our DFT code, r²SCAN single point (15 atoms, 4×4×4 k-mesh): 7 s on 4 vCPUs (Intel Xeon 6975P-C).", "Our DFT code, r²SCAN DFPT Γ-point phonons, permittivity and Born charges with their ground state (15 atoms, 4×4×4 k-mesh, further k-points of its own for the field's response): 73 s on 4 vCPUs (AMD EPYC 9R45).", "pydefect, finite-size charge corrections, 5 runs: 2 to 4 s each on 4 vCPUs (AMD EPYC), summing to 14 s."]}}